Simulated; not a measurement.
{"formula": "Tl2SeS", "space_group": "Fmmm", "property": "spin–orbit splittings at the band edges", "method": {"name": "r²SCAN with spin–orbit coupling", "program": "dft", "known_error": "In our tests on 11 semiconductors with no atom heavier than tellurium, r²SCAN's split-off energies were typically 5% under the measured ones (in Carrier and Wei, arXiv:cond-mat/0403409), while its gaps are usually too narrow, and its spin splittings have had only one test against measurement (Sakano et al., arXiv:1205.3005)."}, "notes": ["The bands, and so the gap, were made self-consistent with spin–orbit coupling, with no atom moved.", "The crystal has an inversion, which with time reversal keeps every level twofold, so no band's spins are split.", "Coordinates of k are in the reciprocal axes of the conventional cell."], "caution": "The crystal's structure or ground state is in some doubt; see the notes after the results.", "values": {"r²SCAN_gap_without_the_coupling_eV": 0.33, "r²SCAN_gap_with_the_coupling_eV": 0.3, "valence_top_at": "zone-boundary point k = (0, 1, 1)", "conduction_bottom_at": "near k = (0.26, 0, 1)", "valence_spin_splitting_meV": 0, "valence_spin_splitting_coefficient_α_eV_Å": 0, "conduction_spin_splitting_meV": 0, "conduction_spin_splitting_coefficient_α_eV_Å": 0}, "structure": {"cell": {"a": 6.95, "b": 11.234, "c": 11.111}, "sites": [["Tl", "8f", 0.25, 0.25, 0.25], ["Tl", "8g", 0.2453, 0, 0], ["Se", "8i", 0, 0, 0.3185], ["S", "8h", 0, 0.1724, 0]], "relaxed_in": "r²SCAN+rVV10", "starting_structure": "a calculated one from the Materials Project"}, "ground_state": {"method": "r²SCAN+rVV10", "program": "dft", "energy_above_hull_meV_per_atom": 4, "magnetic_order": "none"}, "notes_on_the_results": {"notes": ["Without the coupling, neither edge is a threefold level that lies clear of the other bands, so no split-off energy is given.", "The remaining notes are on the crystal's structure and ground state.", "In r²SCAN+rVV10, a gap as narrow as this crystal's is often half the real one, or less."]}, "run_times": {"this_property": ["r²SCAN single point, 2 runs (8 atoms): 3 s (45 k-points) and 17 s (6×6×6 k-mesh) on 4 vCPUs.", "r²SCAN single point with band energies, 5 runs (8 atoms, 96 k-points): from 5 s (bands at 20 k-points) to 18 s (bands at 96 k-points) on 4 vCPUs, summing to 45 s.", "r²SCAN+SOC single point with band energies (8 atoms, 4×4×4 k-mesh, with a search for the band edges over many further k-points): 14 s on 16 vCPUs (Intel Xeon).", "Together these used 8.1 vCPU-minutes."]}}